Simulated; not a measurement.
{"formula": "V5Ru3", "space_group": "Cmmm", "property": "plasma frequency and Fermi velocity", "method": {"name": "r²SCAN", "program": "The DFT code and BoltzTraP2 26.3.1", "known_error": "In our tests on 28 metals, its plasma frequencies missed the measured ones by 13% in the median and were mostly too high, most of all in the magnets Fe and FeSn, at 1.7 and 2.6 times the measured."}, "notes": ["BoltzTraP2 interpolated the bands from 822 irreducible k-points. The sums over the Fermi surface are at 300 K, without spin–orbit coupling. The plasma frequency is Drude's, unscreened. All electrons are taken to have one mean free path λ, which isn't calculated. Correlations that make electrons heavier are left out.", "These are the figures of the magnetic order that is given, and can change much with that order."], "caution": "The crystal's structure or ground state is in some doubt; see the notes after the results.", "values": {"plasma_frequency_eV": 4.33, "rms_fermi_velocity_1e5_m_per_s": 3.84, "resistivity_times_mean_free_path_1e-16_ohm_m2": 11.4, "lowest_plasma_frequency_eV": 3.92, "highest_plasma_frequency_eV": 4.53, "resistivity_times_mean_free_path_along_best_axis_1e-16_ohm_m2": 10.1, "resistivity_times_mean_free_path_along_worst_axis_1e-16_ohm_m2": 14.3, "spin_polarisation_of_current_percent": 1}, "structure": {"cell": {"a": 5.956, "b": 8.433, "c": 4.216}, "sites": [["V", "2a", 0, 0, 0], ["V", "4e", 0.25, 0.25, 0], ["V", "4h", 0.2441, 0, 0.5], ["Ru", "2b", 0.5, 0, 0], ["Ru", "4j", 0, 0.2518, 0.5]], "relaxed_in": "r²SCAN", "starting_structure": "a calculated one from the Alexandria database"}, "ground_state": {"method": "r²SCAN", "program": "dft", "energy_above_hull_meV_per_atom": 0, "magnetic_order": "ferrimagnetic", "kind_of_order_is_decided_in_this_method": false}, "notes_on_the_results": {"notes": ["The plasma frequency is 4.53 eV along b, 4.51 along a and 3.92 along c, with a root mean square of 4.33.", "The resistivity times λ is 10.1 × 10⁻¹⁶ Ω m² along b, 10.6 along a and 14.3 along c, with a harmonic mean of 11.4.", "The mean plasma frequency is 3.09 eV for the majority spin and 3.04 eV for the minority spin, which add in squares. In these sums the two spins have 0.46 and 0.18 states per eV and atom, with root-mean-square velocities of 3.23 and 5.05 × 10⁵ m/s. With one relaxation time, the current's spin polarisation is 1%, in favour of the majority spin.", "The remaining notes are on the crystal's structure and ground state.", "The magnetic order is undecided, since the lowest states are too close to rank with confidence. DFT often gives a metal weak moments that the real one lacks, so this one's may not be real."]}, "run_times": {"this_property": ["r²SCAN single point with band energies, 6 runs (8 atoms, 900 k-points, spin-polarised): from 19 s (bands at 128 k-points) to 24 s (bands at 411 k-points) on 16 vCPUs (AMD EPYC), summing to 2.1 min.", "BoltzTraP2, band interpolation and Boltzmann transport, 3 runs (8 atoms): from 12 s (22 bands, 128 irreducible k-points) to 19 s (22 bands, 822 irreducible k-points) on 4 vCPUs (AMD EPYC), summing to 43 s.", "Together these used 37 vCPU-minutes."]}}